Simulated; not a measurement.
{"formula": "RuOF", "space_group": "P4_2/m", "property": "phonon spectrum", "method": {"name": "harmonic phonons by finite displacements in r²SCAN", "program": "The DFT code for the forces and phonopy 4.13 for the interpolation, with our own scripts for the force constants and sums", "known_error": "In our tests of r²SCAN on magnetic insulators, mostly with a U, the highest optical frequency at Γ, without any longitudinal shift, was typically 1% from the measured one and at worst 35% (17 crystals), and the entropy, which lacks the spins' part, up to 22% too low (4)."}, "notes": ["The force constants are from frozen waves at 7 distinct wavevectors, on a superlattice that is at least 12 Å across.", "The LO–TO splitting is from Born charges and ε∞ found by perturbation theory with PBEsol+U, on the crystal as relaxed in PBEsol+U, with a U of 3.5 eV on Ru, so the longitudinal modes and the highest frequency are less sure than the rest.", "The optical frequencies at Γ are without the shift of the longitudinal modes.", "The sums over the modes are given whether or not the crystal survives to each temperature, and leave out anharmonicity, thermal expansion and the spins' part.", "An instability between the calculated wavevectors could be missed, as could a weak one to a uniform strain.", "The Debye temperature is that of a Debye spectrum with the same mean frequency, and can lie far from the usual one, which rests on the sound waves.", "The dispersion's lines are in the reciprocal axes of the conventional cell, and run from Γ up to the wave that doubles the primitive cell. A point with * is interpolated, which is least sure for the lowest branches, and can make a real mode imaginary. At ζ = 0 the longitudinal modes have their shift for that direction.", "The remaining notes are on the crystal's structure and ground state.", "r²SCAN can choose the wrong magnetic order, or give one to a crystal that really has none."], "caution": "The crystal's structure or ground state is in some doubt; see the notes after the results.", "structure": {"cell": {"a": 6.662, "c": 3.118}, "sites": [["Ru", "4j", 0.2281, 0.2352, 0], ["O", "4j", 0.244, 0.9524, 0], ["F", "4j", 0.247, 0.5524, 0]], "relaxed_in": "r²SCAN", "starting_structure": "a calculated one from the Alexandria database"}, "values": {"has_imaginary_modes": false, "highest_frequency_cm-1": 767, "optical_frequencies_at_gamma_cm-1": [83, 92, 102, 136, 136, 171, 171, 198, 202, 230, 283, 283, 289, 343, 343, 359, 361, 366, 371, 371, 417, 425, 425, 428, 428, 546, 590, 590, 594, 754, 757, 757, 759], "highest_longitudinal_frequency_at_gamma_cm-1": 767, "frequencies_at_zone_boundary_cm-1": {"X": [43, 53, 65, 97, 131, 137, 141, 158, 167, 172, 192, 210, 212, 243, 265, 290, 333, 339, 358, 365, 366, 380, 382, 413, 426, 427, 443, 481, 536, 574, 588, 588, 752, 753, 756, 758], "M": [96, 117, 123, 123, 127, 127, 142, 142, 176, 176, 186, 199, 230, 233, 253, 253, 306, 349, 349, 372, 379, 379, 387, 409, 440, 444, 444, 477, 529, 573, 573, 576, 752, 753, 753, 755], "Z": [152, 152, 172, 172, 197, 197, 208, 208, 213, 213, 219, 219, 280, 280, 280, 280, 323, 323, 333, 333, 358, 358, 365, 365, 433, 433, 434, 434, 589, 589, 596, 596, 709, 709, 716, 716], "R": [162, 163, 166, 171, 186, 190, 195, 200, 208, 213, 216, 217, 275, 281, 300, 306, 327, 331, 331, 339, 357, 368, 371, 372, 422, 423, 432, 437, 589, 593, 596, 601, 710, 714, 716, 721], "A": [165, 165, 171, 171, 185, 185, 189, 189, 204, 204, 212, 212, 298, 298, 304, 304, 333, 333, 338, 338, 370, 370, 378, 378, 422, 422, 425, 425, 594, 594, 601, 601, 715, 715, 720, 720]}, "dispersion_cm-1": {"(ζ, 0, 0)": {"ζ = 0": [0, 0, 0, 83, 92, 102, 136, 136, 171, 172, 198, 202, 230, 283, 284, 289, 343, 349, 359, 361, 366, 371, 371, 417, 425, 427, 428, 494, 546, 590, 590, 594, 754, 757, 759, 767], "ζ = 1/4*": [20, 37, 76, 83, 108, 121, 129, 143, 163, 183, 189, 202, 225, 268, 276, 288, 340, 342, 359, 363, 367, 375, 375, 415, 425, 428, 436, 488, 542, 582, 589, 590, 753, 757, 758, 761], "ζ = 1/2": [43, 53, 65, 97, 131, 137, 141, 158, 167, 172, 192, 210, 212, 243, 265, 290, 333, 339, 358, 365, 366, 380, 382, 413, 426, 427, 443, 481, 536, 574, 588, 588, 752, 753, 756, 758]}, "(ζ, ζ, 0)": {"ζ = 0": [0, 0, 0, 83, 92, 102, 136, 136, 171, 172, 198, 202, 230, 283, 284, 289, 343, 349, 359, 361, 366, 371, 371, 417, 425, 427, 428, 494, 546, 590, 590, 594, 754, 757, 759, 767], "ζ = 1/4*": [53, 79, 91, 108, 113, 127, 129, 130, 177, 179, 180, 205, 221, 262, 270, 277, 328, 348, 351, 367, 371, 374, 380, 413, 431, 435, 438, 482, 538, 581, 582, 586, 753, 754, 756, 759], "ζ = 1/2": [96, 117, 123, 123, 127, 127, 142, 142, 176, 176, 186, 199, 230, 233, 253, 253, 306, 349, 349, 372, 379, 379, 387, 409, 440, 444, 444, 477, 529, 573, 573, 576, 752, 753, 753, 755]}, "(0, 0, ζ)": {"ζ = 0": [0, 0, 0, 83, 92, 102, 136, 136, 171, 171, 198, 202, 230, 283, 283, 289, 343, 343, 359, 361, 367, 371, 371, 417, 425, 425, 427, 428, 590, 590, 594, 651, 754, 757, 757, 759], "ζ = 1/4*": [90, 90, 132, 133, 161, 173, 184, 185, 185, 210, 210, 217, 246, 265, 265, 271, 327, 327, 341, 357, 365, 374, 374, 397, 423, 429, 429, 432, 590, 591, 591, 598, 725, 731, 732, 732], "ζ = 1/2": [152, 152, 172, 172, 197, 197, 208, 208, 213, 213, 219, 219, 280, 280, 280, 280, 323, 323, 333, 333, 358, 358, 365, 365, 433, 433, 434, 434, 589, 589, 596, 596, 709, 709, 716, 716]}}, "density_of_states": {"bin_width_cm-1": 40, "percent_of_modes": [0, 1, 4, 7, 13, 9, 7, 4, 9, 11, 11, 1, 0, 0, 10, 1, 0, 3, 8, 0]}, "mean_frequency_cm-1": 358, "mean_frequency_by_element_cm-1": {"Ru": 242, "O": 521, "F": 313}, "debye_temperature_of_the_mean_frequency_K": 688, "widest_gap_cm-1": 58, "branch_groups": [{"branches": 28, "range_cm-1": [0, 494], "kinetic_energy_percent": {"F": 42, "Ru": 41, "O": 17}}, {"branches": 4, "range_cm-1": [529, 651], "kinetic_energy_percent": {"O": 90}}, {"branches": 4, "range_cm-1": [709, 767], "kinetic_energy_percent": {"O": 93}}], "zero_point_energy_meV_per_atom": 66.7, "vibrational_free_energy_meV_per_atom": {"50 K": 67, "100 K": 65, "200 K": 57, "298 K": 42, "600 K": -42, "1000 K": -208}, "vibrational_entropy_J_per_K_mol_atoms": {"50 K": 0.8, "100 K": 3.9, "200 K": 11.7, "298 K": 18.6, "600 K": 33.6, "1000 K": 45.7}, "isochoric_heat_capacity_J_per_K_mol_atoms": {"50 K": 2.1, "100 K": 7.4, "200 K": 15.2, "298 K": 19.1, "600 K": 23.1, "1000 K": 24.3}, "isochoric_specific_heat_at_298_K_J_per_g_K": 0.422, "mean_on_site_force_constant_N_per_m": {"Ru": 443, "O": 291, "F": 125}, "rms_displacement_along_one_axis_at_298_K_Å": {"Ru": 0.058, "O": 0.074, "F": 0.093}, "rms_displacement_along_one_axis_at_0_K_Å": {"Ru": 0.03, "O": 0.051, "F": 0.059}, "rms_displacement_by_axis_at_298_K_Å": {"Ru": {"c": 0.054, "perpendicular to c": 0.059}, "O": {"c": 0.064, "perpendicular to c": 0.078}, "F": {"c": 0.076, "perpendicular to c": 0.1}}}, "ground_state": {"method": "r²SCAN", "program": "dft", "energy_above_hull_meV_per_atom": 72, "magnetic_order": "antiferromagnetic"}, "notes_on_the_results": {"notes": ["The zone's boundary is listed only where a wave doubles the cell. The softest mode there has 76% of its kinetic energy on Ru and 15% on O, and moves the atoms mostly perpendicular to c. O moves furthest.", "The forces are those of its calculated antiferromagnetic order at 0 K.", "The remaining notes are on the crystal's structure and ground state.", "Without a U, the gap in r²SCAN of a compound with moments on an open d shell can be several times too narrow.", "The ground state leaves out spin–orbit coupling, which is strong on Ru, and can change or remove the moments, and with them the order and any gap."]}, "run_times": {"this_property": ["r²SCAN single point, 68 runs (spin-polarised): from 19 s (24 atoms, 256 k-points) to 8.8 min (48 atoms, 128 k-points) on 16 vCPUs, summing to 2.9 h.", "PBEsol+U single point, 4 runs (24 atoms, spin-polarised): from 8 s (16 k-points, light settings) to 18 s (32 k-points) on 4 vCPUs (Intel Xeon), summing to 47 s.", "PBEsol+U single point (24 atoms, 144 k-points, spin-polarised): 13 s on 16 vCPUs (AMD EPYC).", "PBEsol+U search for the lowest filling of the orbitals, 2 runs (24 atoms, 12 k-points, spin-polarised, light settings): 9 s to 1.8 min each on 4 vCPUs (Intel Xeon).", "PBEsol+U relaxation (24 atoms, 32 k-points, spin-polarised, 6 steps): 10 s on 16 vCPUs (Intel Xeon).", "PBEsol+U single point with band energies, 2 runs (24 atoms, 144 k-points, spin-polarised): 14 s (bands at 51 k-points) and 16 s (bands at 47 k-points) on 16 vCPUs.", "PBEsol+U DFPT permittivity and Born charges with their ground state (24 atoms, 80 k-points, further k-points of its own for the field's response, spin-polarised): 35 s on 16 vCPUs (AMD EPYC).", "phonopy, phonon spectrum and thermal properties from given force constants (12 atoms): 3 s on 4 vCPUs (AMD EPYC).", "phonopy, phonon density of states from given force constants (12 atoms): 2 s on 4 vCPUs (AMD EPYC).", "phonopy, phonon dispersion from given force constants (12 atoms): 1 s on 4 vCPUs (AMD EPYC).", "Together these used 47 vCPU-hours."]}}